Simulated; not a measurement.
{"formula": "Ag5PTe2S4", "space_group": "Amm2", "property": "Seebeck coefficient against doping and temperature", "of": {"carriers": "holes"}, "method": {"name": "Boltzmann equation at a constant relaxation time, on HSE06's bands with spin–orbit coupling, as our own script fitted them to its levels and r²SCAN's", "program": "The DFT code and BoltzTraP2 26.3.1", "known_error": "In our tests on five undoped semimetals at 300 K, it had the wrong sign in two, and missed the measured coefficients by 8 to 79 μV/K, while it gave another, Fe₂VAl, a false gap of about 1 eV. In later tests with the DFT code on ScAs and WSi₂, whose bands overlap by over 1 eV, it had the right signs, and missed their small coefficients by up to 7 μV/K. In our tests on 16 doped crystals with gaps under 1 eV in r²SCAN, it missed 66 measured coefficients by 20 μV/K in the median, and nine in ten by under 70."}, "notes": ["BoltzTraP2 interpolated the bands from 613 k-points that symmetry leaves distinct, and misses further points near the edges by about 2 meV.", "The undoped values hang on the gap, and the coefficient above all on the assumption that electrons and holes have the same relaxation time.", "Each mass is that of one parabolic band with as many holes and the same conductivity or Seebeck coefficient. Those are of the holes alone, and count the undoped crystal's own among them.", "While one sign of carrier conducts, the coefficient depends on how the relaxation time changes with energy, and not on its length. The second set of values has scattering in proportion to the density of states, which in doped crystals missed measurements by more, nearly always falling short, and sometimes had the wrong sign.", "The highest power factor is sought among the dopings of 10¹⁷ to 10²¹ per cm³ that give the coefficient the carriers' own sign, and leave the Fermi level within 0.5 eV of the gap.", "Doping only moves the Fermi level in the static crystal's bands, which is crude at 10²¹ per cm³. Phonon drag and polarons are left out, and whether the crystal can be so doped or so heated isn't calculated.", "The remaining notes are on the crystal's structure and ground state.", "r²SCAN puts Cu's and Ag's filled d levels too high, so such a compound's gap is typically 0.6 to 1.1 eV too narrow, and can close."], "caution": "Some of these results are doubtful; see the notes after them.", "values": {"net_doping_per_cm3": [1e+18, 1e+19, 1e+20, 1e+21], "seebeck_coefficient_microvolt_per_K": {"300 K": [33, 279, 140, 19], "600 K": [-31, 10, 161, 46], "900 K": [-29, -19, 74, 69]}, "seebeck_coefficient_with_scattering_by_density_of_states_microvolt_per_K": {"300 K": [-57, 217, 107, -23], "600 K": [-95, -65, 102, 1], "900 K": [-102, -95, -21, 21]}, "seebeck_coefficient_by_axis_microvolt_per_K": {"a": {"300 K": [430, 336, 147, 114], "600 K": [345, 336, 249, 154], "900 K": [354, 350, 312, 174]}, "b": {"300 K": [102, 307, 151, 26], "600 K": [30, 72, 187, 57], "900 K": [25, 37, 125, 84]}, "c": {"300 K": [28, 278, 139, 17], "600 K": [-35, 6, 159, 43], "900 K": [-34, -23, 69, 65]}}, "conductivity_over_relaxation_time_1e18_per_ohm_m_s": {"300 K": [1.3, 3.0, 24, 110], "600 K": [11, 11, 21, 100], "900 K": [25, 25, 27, 92]}, "conductivity_over_relaxation_time_by_axis_1e18_per_ohm_m_s": {"a": {"300 K": [0.021, 0.081, 0.74, 5.9], "600 K": [0.17, 0.2, 0.69, 7.6], "900 K": [0.49, 0.52, 0.96, 8.5]}, "b": {"300 K": [0.12, 0.3, 2.7, 16], "600 K": [1.1, 1.1, 2.4, 15], "900 K": [2.5, 2.5, 3.1, 13]}, "c": {"300 K": [3.8, 8.5, 69, 320], "600 K": [33, 32, 60, 290], "900 K": [73, 72, 77, 250]}}, "undoped_seebeck_coefficient_microvolt_per_K": {"300 K": -52, "600 K": -36, "900 K": -30}, "undoped_seebeck_coefficient_with_scattering_by_density_of_states_microvolt_per_K": {"300 K": -127, "600 K": -98, "900 K": -102}, "undoped_seebeck_coefficient_by_axis_microvolt_per_K": {"a": {"300 K": 437, "600 K": 346, "900 K": 354}, "b": {"300 K": 15, "600 K": 25, "900 K": 24}, "c": {"300 K": -56, "600 K": -39, "900 K": -35}}, "undoped_conductivity_over_relaxation_time_1e18_per_ohm_m_s": {"300 K": 1.3, "600 K": 11, "900 K": 25}, "undoped_conductivity_over_relaxation_time_by_axis_1e18_per_ohm_m_s": {"a": {"300 K": 0.016, "600 K": 0.16, "900 K": 0.48}, "b": {"300 K": 0.11, "600 K": 1.1, "900 K": 2.5}, "c": {"300 K": 3.9, "600 K": 33, "900 K": 73}}, "undoped_carriers_of_each_sign_per_cm3": {"300 K": 2e+18, "600 K": 2.3e+19, "900 K": 6.6e+19}, "fermi_level_below_the_valence_band_top_eV": {"300 K": [-0.08, -0.04, 0.04, 0.23], "600 K": [-0.09, -0.08, 0.0, 0.21], "900 K": [-0.1, -0.1, -0.04, 0.19]}, "conductivity_mass_in_electron_masses": {"300 K": [0.1, 0.1, 0.12, 0.25], "600 K": [0.14, 0.14, 0.15, 0.27], "900 K": [0.19, 0.19, 0.19, 0.31]}, "seebeck_mass_in_electron_masses": {"300 K": [1.3, 1.3, 1.2, 0.63], "600 K": [1.1, 1.1, 1.1, 0.78], "900 K": [1.0, 1.0, 1.0, 0.83]}, "highest_power_factor_over_relaxation_time_1e10_W_per_m_K2_s": {"300 K": 49, "600 K": 68, "900 K": 67}, "doping_at_that_power_factor_per_cm3": {"300 K": 7e+19, "600 K": 2e+20, "900 K": 4e+20}, "seebeck_coefficient_at_that_power_factor_microvolt_per_K": {"300 K": 166, "600 K": 137, "900 K": 110}, "gap_of_these_bands_eV": 0.16}, "structure": {"cell": {"a": 8.122, "b": 11.339, "c": 6.024}, "sites": [["Ag", "2a", 0, 0, 0], ["Ag", "8f", 0.2972, 0.1884, 0.4881], ["P", "2b", 0.5, 0, 0.0679], ["Te", "4d", 0, 0.205, 0.7283], ["S", "4c", 0.289, 0, 0.2592], ["S", "4e", 0.5, 0.1476, 0.8657]], "relaxed_in": "r²SCAN", "starting_structure": "a calculated one from the Alexandria database"}, "ground_state": {"method": "r²SCAN", "program": "dft", "energy_above_hull_meV_per_atom": 61, "magnetic_order": "none"}, "notes_on_the_results": {"notes": ["The bands are r²SCAN's, corrected by a fit to HSE06's own levels at 50 k-points. Near the edges the fit misses a point that is left out of it by about 8 meV, on average.", "The bands have a gap of 0.16 eV, against an overlap of 0.06 eV in r²SCAN with spin–orbit coupling. HSE06 was made self-consistent on a thin k-mesh, which can widen a narrow gap by about 0.05 eV.", "Within 0.3 eV of their top, the valence bands have maxima at the zone-boundary point k = (0, 1, 0) (one valley), at a point near k = (0.27, 0.01, 0.46) (2 valleys, in one spin–orbit branch), at a point near k = (0.48, 0.01, 0.46) (2 valleys, in one spin–orbit branch, 0.01 eV lower) and at the zone-boundary point k = (0.5, 0.5, 0.5) (2 valleys, in one spin–orbit branch, 0.02 eV lower). Here k is in the reciprocal axes of the conventional cell. Valleys with a barrier of under 15 meV between them count as one. Where the coupling parts the spins, a valley that is named for a point may lie beside it.", "If the real crystal has a gap, even HSE06 may leave it too narrow or closed, since the structure was relaxed without one, which can move the bonds that set it.", "The undoped crystal's own electrons and holes change the coefficient by 10 μV/K or more up to 10¹⁹ per cm³ at 300 K, up to 10²⁰ at 600 K and up to 10²⁰ at 900 K, and the second set's often at heavier doping and lower temperature too. Those values, of which some even have their sign reversed, hang on the gap, and on giving electrons and holes the same relaxation time.", "The values without an axis are for grains of all orientations side by side. It can conduct under 5% as well along a and along b as it does at best, so the coefficient there is of little use, and a few carriers of the other sign can set it.", "The remaining notes are on the crystal's structure and ground state.", "Started from a learned potential's guess instead, DFT relaxes the crystal into another form, with space group Amm2 and 23.53 Å³ per atom, which is 11 meV per atom lower, and which the energy above the hull doesn't count."]}, "run_times": {"this_property": ["r²SCAN+SOC single point with band energies, 13 runs (12 atoms, 72 k-points): from 11 s (bands at 12 k-points) to 1.7 min (bands at 89 k-points) on 16 vCPUs, summing to 14 min.", "Gaussian-process model of a hybrid's correction to the bands, 4 runs: 2 to 3 s each on 4 vCPUs (Intel Xeon), summing to 10 s.", "HSE06+SOC single point with band energies, 4 runs (12 atoms, 18 k-points, light settings): from 1.8 min to 3.0 min (both of those: bands at 9 k-points) on 32 vCPUs (Intel Xeon), summing to 9.5 min.", "BoltzTraP2, band interpolation and Boltzmann transport (12 atoms, 8 bands, 613 irreducible k-points): 15 s on 4 vCPUs (Intel Xeon).", "BoltzTraP2, band interpolation and search for valleys (12 atoms, 8 bands, 613 irreducible k-points): 14 s on 4 vCPUs (Intel Xeon).", "Together these used 8.7 vCPU-hours."]}}